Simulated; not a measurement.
{"formula": "Tm6FeSb2", "space_group": "P-62m", "property": "Mössbauer parameters", "of": {"nucleus": "121Sb"}, "method": {"name": "r²SCAN+rVV10", "program": "our DFT code", "known_error": "In our tests its isomer shifts missed 16 measured ones by 0.5 mm/s on average, and its quadrupole couplings missed 83 measured ones of various elements, three of them Sb's, by 10% in the median."}, "notes": ["The parameters are for atoms at rest. Velocities are for the γ ray of 37.13 keV. The coupling is eQVzz, for the ground level's tabulated quadrupole moment Q of −543 mb (Stone, IAEA, INDC(NDS)-0833, 2021).", "The hyperfine field rests on the calculated magnetic order, leaves out its orbital and dipolar parts, and isn't given as a value. At Sb in Pd₂MnSb it was 15% too large (Phys. Rev. C 13, OSTI 7362589).", "The isomer shift is against InSb, from the density at the nucleus by a straight line that is fitted to the measured shifts of 16 sites. In our tests that line put InSb itself at +0.47 mm/s, and not at zero. How well it ranks similar crystals hasn't been tested. Any hyperfine field from the 4f moments of Tm is left out.", "Spin–orbit coupling is left out, which can move the gradients at and beside Sb. In our tests it moved some heavy elements' by next to nothing, and Bi's in Bi₂Se₃ by over half.", "The gradients are those of the magnetic state, whose order, uneven filling of the orbitals or slight distortion can give a site a gradient or an asymmetry that the structure's symmetry forbids.", "The remaining notes are on the crystal's structure and ground state.", "Tm is calculated as trivalent, with its 4f electrons held in the core, so their moment and levels are left out. Its PAW file is pslibrary's, regenerated with an added f projector that was set by agreement with VASP.", "The ground state's values with spin–orbit coupling are our DFT code's without it, plus the changes that VASP finds in r²SCAN, since our DFT code can't add it with our PAW files that hold 4f electrons in the core.", "r²SCAN+rVV10 can give a metal moments that are too large, or that the real one lacks, and can choose the wrong order."], "structure": {"cell": {"a": 8.023, "c": 4.097}, "sites": [["Tm", "3f", 0.3967, 0, 0], ["Tm", "3g", 0.763, 0, 0.5], ["Fe", "1a", 0, 0, 0], ["Sb", "2d", "1/3", "2/3", 0.5]], "relaxed_in": "r²SCAN+rVV10", "starting_structure": "a measured one from the Crystallography Open Database"}, "values": {"sites": {"Sb": {"isomer_shift_mm_per_s": 1.85, "quadrupole_coupling_mm_per_s": 0.81, "Vzz_1e21_V_per_m2": -1.85, "asymmetry": 0, "Vzz_axis": "along c", "contact_hyperfine_field_T": null}}}, "ground_state": {"method": "r²SCAN+rVV10", "program": "our DFT code", "energy_above_hull_meV_per_atom": 0, "magnetic_order_without_4f_moments": "ferromagnetic"}, "notes_on_the_results": {"notes": ["At Sb the calculation gives a contact hyperfine field of −2.0 T, counted as positive along the crystal's net spin moment.", "By Löwdin's projections, Sb's valence shell holds 1.47 s and 3.89 p electrons, of which the p orbital along the axis of Vzz holds 1.31 electrons, and the two across it 1.29 each on average. These counts move charge from anions to cations, so they compare only between sites with like neighbours, and to about 0.03 electron. In our tests an imbalance of under 0.2 electron followed the gradient poorly. In a few test crystals an s electron was worth about −19 mm/s of shift, and a p electron +1."]}, "run_times": {"this_property": ["Our DFT code, r²SCAN+rVV10 single point with electric field gradients, 2 runs (9 atoms, spin-polarised): 64 s (1,024 k-points) and 1.9 min (2,000 k-points) on 16 vCPUs (AMD EPYC).", "Our DFT code, r²SCAN+rVV10 single point (9 atoms, 576 k-points, spin-polarised): 73 s on 16 vCPUs (AMD EPYC).", "Together these used 66 vCPU-minutes."]}}